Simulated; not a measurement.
{"formula": "Co5GaAl4", "space_group": "P4/mmm", "property": "electric field gradients and quadrupole couplings", "method": {"name": "r²SCAN", "program": "dft", "known_error": "In our tests on 74 crystals, none a known magnet or with a U, 83 quadrupole couplings lay typically 10% from the measured ones, but small ones can be far off, and in four salts with nearly degenerate d orbitals Fe's Mössbauer splittings were mostly 1.6 to 3 times too large."}, "notes": ["The gradients are for atoms at rest. Vzz is the tensor's principal value of largest size. A coupling is the size of eQVzz/h, for the isotope's tabulated quadrupole moment Q (Stone, IAEA, INDC(NDS)-0833, 2021). A site's number counts its element's sites in the structure's order.", "The gradients are those of the magnetic state, whose order, uneven filling of the orbitals or slight distortion can give a site a gradient or an asymmetry that the structure's symmetry forbids. Where it makes a site's atoms differ, the largest is given. An NQR line leaves out the hyperfine field of that order, which would split it.", "The remaining notes are on the crystal's structure and ground state.", "r²SCAN can give a metal moments that are too large, or that the real one lacks, and can choose the wrong order."], "caution": "Some of these results are doubtful; see the notes after them.", "values": {"sites": {"Co1": {"Vzz_1e21_V_per_m2": 1.25, "asymmetry": 0.15, "isotope": "59Co", "quadrupole_coupling_size_MHz": 12.7, "highest_NQR_line_MHz": 2.71}, "Co2": {"Vzz_1e21_V_per_m2": 1.2, "asymmetry": 0.06, "isotope": "59Co", "quadrupole_coupling_size_MHz": 12.2, "highest_NQR_line_MHz": 2.61}, "Co3": {"Vzz_1e21_V_per_m2": 1.41, "asymmetry": 0.25, "isotope": "59Co", "quadrupole_coupling_size_MHz": 14.4, "highest_NQR_line_MHz": 3.06}, "Ga": {"Vzz_1e21_V_per_m2": 0.94, "asymmetry": 0.71, "isotope": "69Ga", "quadrupole_coupling_size_MHz": 3.88, "highest_NQR_line_MHz": 2.1}, "Al1": {"Vzz_1e21_V_per_m2": -0.12, "asymmetry": 0.16, "Vzz_axis": "at right angles to c", "isotope": "27Al", "quadrupole_coupling_size_MHz": 0.422, "highest_NQR_line_MHz": 0.126}, "Al2": {"Vzz_1e21_V_per_m2": 0.28, "asymmetry": 0.76, "Vzz_axis": "along c", "isotope": "27Al", "quadrupole_coupling_size_MHz": 0.992, "highest_NQR_line_MHz": 0.273}}}, "structure": {"cell": {"a": 2.854, "c": 14.05}, "sites": [["Co", "1a", 0, 0, 0], ["Co", "2g", 0, 0, 0.1997], ["Co", "2g", 0, 0, 0.3998], ["Ga", "1d", 0.5, 0.5, 0.5], ["Al", "2h", 0.5, 0.5, 0.0998], ["Al", "2h", 0.5, 0.5, 0.299]], "relaxed_in": "r²SCAN", "starting_structure": "a calculated one from the Open Quantum Materials Database"}, "ground_state": {"method": "r²SCAN", "program": "dft", "energy_above_hull_meV_per_atom": 0, "magnetic_order": "antiferromagnetic"}, "notes_on_the_results": {"notes": ["By Löwdin's projections, Al1's p orbital along the axis of Vzz holds 0.82 electrons, and the two across it 0.80 each on average; Al2's p orbital along the axis of Vzz holds 0.79 electrons, and the two across it 0.81 each on average. These counts move charge from anions to cations, so they compare only between sites with like neighbours, and to about 0.03 electron. In our tests an imbalance of under 0.2 electron followed the gradient poorly.", "At Co1, Co2, Co3 and Ga, a coarser mesh of k-points may change the gradient by up to a quarter, or by 0.04 × 10²¹ V/m² where it is small.", "The remaining notes are on the crystal's structure and ground state.", "In its magnetic order, a distortion strains the crystal by up to 1.5%, which is averaged out in the structure that is given."]}, "run_times": {"this_property": ["r²SCAN single point with electric field gradients, 2 runs (20 atoms, spin-polarised): 70 s (459 k-points) and 2.1 min (880 k-points) on 16 vCPUs (AMD EPYC).", "r²SCAN single point (20 atoms, 392 k-points, spin-polarised): 94 s on 16 vCPUs (AMD EPYC).", "Together these used 78 vCPU-minutes."]}}